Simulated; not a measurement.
{"formula": "CsKUF6", "space_group": "P312", "property": "band gap", "method": {"name": "HSE06, without phonons or spin–orbit coupling", "program": "dft", "known_error": "We have no test on such magnets, and in our tests on four magnetic dioxides of actinides HSE06 missed the measured gap by 0.3 eV on average."}, "notes": ["Spin–orbit coupling, which is left out, splits a partly filled f shell, and may change this gap markedly.", "The remaining notes are on the crystal's structure and ground state.", "The ground state's moments on uranium are the spins alone, without the orbital moments that spin–orbit coupling brings. The real moments on uranium, and their order, may be quite different, or they may vanish.", "r²SCAN+U can choose the wrong magnetic order, or give one to a crystal that really has none."], "caution": "Some of these results are doubtful; see the notes after them.", "structure": {"cell": {"a": 6.638, "c": 5.872}, "sites": [["Cs", "1a", 0, 0, 0], ["K", "1d", "1/3", "2/3", 0.5], ["U", "1f", "2/3", "1/3", 0.5], ["F", "6l", 0.4007, 0.0511, 0.7067]], "relaxed_in": "r²SCAN+U (U = 1 eV on uranium)", "starting_structure": "a calculated one from the Alexandria database"}, "values": {"band_gap_eV": 3.59, "gap_type": "direct", "valence_top_at": "Γ", "conduction_bottom_at": "Γ", "least_direct_gap_eV": 3.59, "band_gap_with_spin_orbit_eV": null, "sizes_of_the_largest_moments_within_atomic_spheres_μB": {"U": 1.66}}, "ground_state": {"method": "r²SCAN+U", "program": "dft", "energy_above_hull_meV_per_atom": 91, "band_gap_eV": 2.2, "band_gap_with_spin_orbit_eV": 1.82, "magnetic_order": "ferromagnetic", "kind_of_order_is_decided_in_this_method": false}, "notes_on_the_results": {"notes": ["Both edges belong to the majority spin.", "The valence bands are as high at L, to within 0.01 eV.", "HSE06's state is the lower of two that were found with the d or f orbitals filled differently, by 100 meV per atom.", "HSE06 with spin–orbit coupling isn't set up here for magnets. The change that the coupling makes in r²SCAN+U would leave a gap of 3.21 eV, but what it does to this partly filled shell there needn't hold in HSE06.", "The remaining notes are on the crystal's structure and ground state.", "The magnetic order is undecided, since the lowest states are too close to rank with confidence."]}, "run_times": {"this_property": ["HSE06 single point with band energies, 2 runs (9 atoms, 4×4×4 k-mesh, bands at 2 k-points, spin-polarised): 2.9 to 12 min each on 16 vCPUs (Intel Xeon).", "PBEsol+U single point, 2 runs (9 atoms, 12 k-points, spin-polarised): 18 to 22 s each on 4 vCPUs (Intel Xeon).", "PBEsol+U search for the lowest filling of the orbitals (9 atoms, 12 k-points, spin-polarised, light settings): 2.2 min on 4 vCPUs (Intel Xeon).", "Together these used 4.2 vCPU-hours."]}}